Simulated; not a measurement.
{"formula": "MgPd5In4", "space_group": "P4/mmm", "property": "relaxed structure and formation energy", "method": {"name": "r²SCAN", "program": "dft", "known_error": "On alloys and other crystals with few anions or none in our tests, it missed measured formation enthalpies by 0.05 eV per atom and volumes by 1.5% on average. Its competing phases and elements may have used any of our builds. Put on one zero, their energies agreed within 0.13 meV per atom in nine of ten, but about one magnetic run in fifty ended in another state."}, "notes": ["A learned potential took the relaxation's first steps, and DFT finished it. No distortion of lower symmetry was looked for, except any that an order of spins or orbitals brings, so the crystal may be unstable against one.", "The hull is built from a list of measured and predicted phases of these elements, in the same method. Most of those were relaxed by a learned potential and then loosely by DFT, which in a few left the potential's cell as it was.", "In our tests the cohesive energies of 22 transition metals missed by 0.4 eV per atom on average, and a compound carries its elements' errors in proportion.", "The states at the Fermi level are averaged over about 0.1 eV.", "A label such as Pd1 counts that element's sites, in the structure's order.", "The formation energy is relative to hcp Mg, fcc Pd (ferromagnetic in r²SCAN, unlike the real metal; the moments lower that metal by about 10 meV per Pd atom) and tetragonal In.", "Our list of phases has no other structure of this formula, so none was compared."], "structure": {"cell": {"a": 3.26, "c": 16.117}, "sites": [["Mg", "1a", 0, 0, 0], ["Pd", "1d", 0.5, 0.5, 0.5], ["Pd", "2h", 0.5, 0.5, 0.0967], ["Pd", "2h", 0.5, 0.5, 0.2969], ["In", "2g", 0, 0, 0.1948], ["In", "2g", 0, 0, 0.3981]], "relaxed_in": "r²SCAN", "before_relaxation": {"source": "a calculated one from the Alexandria database", "space_group": "P4/mmm", "cell": {"a": 3.284, "c": 16.319}, "sites": [["Mg", "1a", 0, 0, 0], ["Pd", "1d", 0.5, 0.5, 0.5], ["Pd", "2h", 0.5, 0.5, 0.096], ["Pd", "2h", 0.5, 0.5, 0.2966], ["In", "2g", 0, 0, 0.1952], ["In", "2g", 0, 0, 0.3985]]}}, "values": {"formation_energy_eV_per_atom": -0.603, "energy_above_hull_meV_per_atom": 25, "cohesive_energy_eV_per_atom": 3.78, "band_gap_eV": 0.0, "states_at_fermi_level_per_eV_per_atom": 0.33, "unenhanced_sommerfeld_coefficient_mJ_per_K2_per_mol_of_atoms": 0.78, "density_g_per_cm3": 9.85, "volume_Å3_per_atom": 17.13, "magnetic_order": "none", "dimensions_of_bonding": 3, "is_polar": false, "nearest_neighbours_Å": {"Mg–Pd": 2.78, "Pd–In": 2.8}, "neighbours": {"Mg": "8 Pd at 2.78 Å, 2 In at 3.14 Å and 4 Mg at 3.26 Å", "Pd1": "8 In at 2.83 Å and 6 Pd (4 at 3.26 and 2 at 3.27 Å)", "Pd2": "4 Mg at 2.78 Å, 4 In at 2.80 Å and 6 Pd (1 at 3.12, 1 at 3.23 and 4 at 3.26 Å)", "Pd3": "8 In (4 at 2.82 and 4 at 2.83 Å) and 6 Pd (1 at 3.23, 4 at 3.26 and 1 at 3.27 Å)", "In1": "8 Pd (4 at 2.80 and 4 at 2.83 Å), 1 Mg at 3.14 Å and 5 In (4 at 3.26 and 1 at 3.28 Å)", "In2": "8 Pd (4 at 2.82 and 4 at 2.83 Å) and 6 In (4 at 3.26 and 2 at 3.28 Å)"}, "lowest_mixture_of_other_formulas": [{"formula": "MgPd3In2", "space_group": "P-3m1", "share_of_atoms": 0.6, "formation_energy_eV_per_atom": -0.665, "structure_is_by_analogy": true}, {"formula": "Pd13In9", "space_group": "P-3m1", "share_of_atoms": 0.209, "formation_energy_eV_per_atom": -0.588, "structure_is_by_analogy": true}, {"formula": "Pd2In3", "space_group": "P-3m1", "share_of_atoms": 0.191, "formation_energy_eV_per_atom": -0.556, "structure_is_from": "the Materials Project"}], "energy_above_that_mixture_meV_per_atom": 25}, "notes_on_the_results": {"notes": ["The relaxed crystal is itself among the listed phases, one from Alexandria.", "No lower state came from starting with parallel spins."]}, "run_times": {"relaxation_and_ground_state": ["The learned potential PET-MAD, first guess at the structure, which DFT may not use (10 atoms): 15 s on 4 vCPUs (AMD EPYC).", "r²SCAN single point, 5 runs (10 atoms): from 10 s (50 k-points, spin-polarised) to 18 s (484 k-points) on 4 vCPUs (Intel Xeon), summing to 70 s.", "r²SCAN relaxation, 2 runs (10 atoms): 10 s (256 k-points, 5 steps) and 10 s (484 k-points, 4 steps) on 16 vCPUs (AMD EPYC).", "r²SCAN single point with band energies (10 atoms, 288 k-points, bands at 141 k-points): 13 s on 16 vCPUs (AMD EPYC).", "Together these used 14 vCPU-minutes."]}}